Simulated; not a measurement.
{"formula": "PbB4O7", "space_group": "Pmn2_1", "property": "point defect", "of": {"defect": "interstitial O"}, "method": {"name": "HSE06 supercell at one k-point, with the atoms held where r²SCAN left them after a search in PBEsol, and corrected for its size", "program": "VASP 6.6.1, with our DFT code for the band gap and the permittivities, and pydefect 0.10.1 for the correction"}, "notes": ["Charges from +2 to −2 were calculated, in a supercell of 120 atoms whose images lie 9.6 Å apart. There, at one mean-value k-point, away from Γ, VASP relaxed 17 defect structures with PBEsol, and then, with r²SCAN, the best at each charge that the defect held. A relaxation stops, often at its first step in the second functional, once it is predicted to gain under 4 meV more in the first or 8 meV in the second, and that gain is counted. One that runs out of steps may have up to 50 meV left. The size correction (after Kumagai and Oba) uses a static permittivity of 12 to 22 by axis.", "Each charge's spin was chosen at a k-point that splits degenerate levels, and in PBEsol unless another came close there, so a higher one may be the true one. Only its likeliest places were calculated, so a lower one may have been missed. Only the nearest neighbours are listed, so longer bonds may be left out.", "The remaining notes are on the crystal's structure and ground state.", "The gap in r²SCAN is typically 20 to 30% too narrow, by our tests.", "With spin–orbit coupling a gap in r²SCAN is usually too narrow, so it needn't be nearer the real one than the gap without."], "caution": "Some of these results are doubtful; see the notes after them.", "values": {"host_band_gap_eV": 5.63, "stable_charges": [2, 1, 0, -2], "transition_levels": [{"charges": "+2/+1", "above_valence_band_eV": 0.15, "below_conduction_band_eV": 5.48}, {"charges": "+1/0", "above_valence_band_eV": 0.56, "below_conduction_band_eV": 5.07}, {"charges": "0/-2", "above_valence_band_eV": 3.08, "below_conduction_band_eV": 2.55}]}, "structure": {"cell": {"a": 10.858, "b": 4.46, "c": 4.249}, "sites": [["Pb", "2a", 0, 0.1962, 0], ["B", "4b", 0.1221, 0.6741, 0.4926], ["B", "4b", 0.2485, 0.8233, 0.9653], ["O", "2a", 0, 0.7641, 0.3852], ["O", "4b", 0.1367, 0.7304, 0.8245], ["O", "4b", 0.1446, 0.3609, 0.419], ["O", "4b", 0.2194, 0.872, 0.3197]], "relaxed_in": "r²SCAN", "starting_structure": "a measured one from the Crystallography Open Database"}, "ground_state": {"method": "r²SCAN", "program": "our DFT code", "energy_above_hull_meV_per_atom": 0, "magnetic_order": "none"}, "notes_on_the_results": {"notes": ["VASP then ran HSE06 on five of the defect's structures and on the perfect cell, with the atoms held. Those are the states that were stable in r²SCAN or might become so, and the hybrid hasn't tested any other charge. The valence-band top is the perfect cell's highest level, moved by r²SCAN's step from its k-point to the true top, and the gap of 5.6 eV is HSE06's by our DFT code. These values leave out spin–orbit coupling, which narrows the ground state's gap by 0.58 eV.", "As the Fermi level rises through the gap, the defect's charge goes from +2 to +1, then 0, then −2. (+2/+1) lies 0.15 eV above the valence-band top and 5.48 eV below the conduction-band bottom. (+1/0) lies 0.56 eV above the valence-band top and 5.07 eV below the conduction-band bottom. (0/−2) lies 3.08 eV above the valence-band top and 2.55 eV below the conduction-band bottom. It takes more than one electron at once (negative U), and there the charge −1 lies 2.06 eV higher.", "Counting from the valence-band top, the study from r²SCAN's energies, in the same gap, has (+2/+1) at 0.43 eV; (+1/0) at 0.87 eV; (0/−2) at 3.07 eV.", "At a charge of −2, it has 2 B at 1.44 Å and 1 Pb at 2.15 Å, and 2 B atoms have moved 0.7 Å towards it. At a charge of 0, it has 1 O at 1.39 Å and 1 B at 1.41 Å. At a charge of +1, with one unpaired electron and 59% of the atoms' spin on one O and one Pb, it has 1 O at 1.39 Å. At a charge of +2, it has 1 O at 1.39 Å.", "At a charge of +1, HSE06 leaves a force of 1.1 eV/Å, net of any in the perfect cell, on an atom, so that state might gain up to some tenths of an eV by relaxing.", "That near the valence-band top, and at so high a charge, (+2/+1) may not lie in the gap at all, given the error of the correction for the cell's size. Not every starting structure settled in the search for a distortion that traps a hole at a charge of −2, so a lower state at a charge of −1 may have been missed.", "In the study in r²SCAN, the last hole at a charge of +2 is bound hardly more deeply, if at all, than one that traps itself in the perfect crystal, which gains 0.31 eV with its self-interaction avoided. So it may belong or pass to the host, and that charge may not be stable. In such a compound of Pb, HSE06's gap may be too wide as well as too narrow, and the levels' depths err with it."], "on_the_method": {"known_error": "This sort of defect wasn't checked systematically, but donors' levels deeper than 0.1 eV were 0.3 eV from measured ones on average, and anion vacancies' 0.5 eV."}}, "run_times": {"this_property": ["Our DFT code, r²SCAN single point (24 atoms, 60 k-points): 11 s on 4 vCPUs (AMD EPYC).", "Our DFT code, HSE06 single point with band energies (24 atoms, 36 k-points, bands at 3 k-points): 42 s on 16 vCPUs (AMD EPYC).", "Our DFT code, r²SCAN single point with band energies (24 atoms, 147 k-points, bands at 4 k-points): 23 s on 4 vCPUs (Intel Xeon).", "Our DFT code, r²SCAN DFPT Γ-point phonons, permittivity and Born charges with their ground state (24 atoms, 60 k-points, further k-points of its own for the field's response): 50 s on 16 vCPUs (AMD EPYC).", "pydefect, finite-size charge corrections, 27 runs: 1 to 7 s each on 4 vCPUs (AMD EPYC), summing to 67 s.", "Its runs, timed or not, include those on the perfect crystal, and the semilocal search for the defect's structures."]}}